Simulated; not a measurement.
{"formula": "MoNi5Pt6", "space_group": "Immm", "property": "relaxed structure and formation energy", "method": {"name": "r²SCAN", "program": "dft", "known_error": "On magnetic metals in our tests, it missed measured formation enthalpies by 0.08 eV per atom and volumes by 2% on average. Its competing phases and elements may have used any of our builds. Put on one zero, their energies agreed within 0.13 meV per atom in nine of ten, but about one magnetic run in fifty ended in another state."}, "notes": ["A learned potential took the relaxation's first steps, and DFT finished it. No distortion of lower symmetry was looked for, except any that an order of spins or orbitals brings, so the crystal may be unstable against one.", "The values with spin–orbit coupling rest on a further run, with no atom moved and the spins started along c. All the others leave it out.", "The hull is built from a list of measured and predicted phases of these elements, in the same method. Most of those were relaxed by a learned potential and then loosely by DFT, which in a few left the potential's cell as it was.", "In our tests the cohesive energies of 22 transition metals missed by 0.4 eV per atom on average, and a compound carries its elements' errors in proportion.", "The states at the Fermi level are averaged over about 0.1 eV.", "A label such as Ni1 counts that element's sites, in the structure's order.", "The formation energy is relative to bcc Mo, ferromagnetic fcc Ni and fcc Pt.", "Our list of phases has no other structure of this formula, so none was compared.", "r²SCAN can give a metal moments that are too large, or that the real one lacks, and can choose the wrong order."], "structure": {"cell": {"a": 3.824, "b": 7.294, "c": 11.552}, "sites": [["Mo", "2a", 0, 0, 0], ["Ni", "2d", 0.5, 0, 0.5], ["Ni", "4i", 0, 0, 0.3314], ["Ni", "4j", 0.5, 0, 0.1587], ["Pt", "4h", 0, 0.2436, 0.5], ["Pt", "8l", 0, 0.2531, 0.1681]], "relaxed_in": "r²SCAN", "before_relaxation": {"source": "a calculated one from the Alexandria database", "space_group": "Immm", "cell": {"a": 3.851, "b": 7.414, "c": 11.577}, "sites": [["Mo", "2a", 0, 0, 0], ["Ni", "2d", 0.5, 0, 0.5], ["Ni", "4i", 0, 0, 0.3333], ["Ni", "4j", 0.5, 0, 0.1599], ["Pt", "4h", 0, 0.2457, 0.5], ["Pt", "8l", 0, 0.2523, 0.1679]]}}, "values": {"formation_energy_eV_per_atom": -0.183, "energy_above_hull_meV_per_atom": 6, "cohesive_energy_eV_per_atom": 5.43, "band_gap_eV": 0.0, "states_at_fermi_level_per_eV_per_atom": 0.7, "unenhanced_sommerfeld_coefficient_mJ_per_K2_per_mol_of_atoms": 1.65, "density_g_per_cm3": 16.08, "volume_Å3_per_atom": 13.43, "magnetic_order": "ferrimagnetic", "kind_of_order_is_decided_in_this_method": true, "net_moment_μB_per_formula_unit": 1.95, "formation_energy_with_spin_orbit_eV_per_atom": -0.175, "band_gap_with_spin_orbit_eV": 0.0, "states_at_fermi_level_with_spin_orbit_per_eV_per_atom": 0.73, "dimensions_of_bonding": 3, "is_polar": false, "nearest_neighbours_Å": {"Ni–Pt": 2.61, "Mo–Ni": 2.65}, "neighbours": {"Mo": "4 Ni at 2.65 Å and 8 Pt (4 at 2.67 and 4 at 2.68 Å) [cuboctahedron]", "Ni1": "8 Pt (4 at 2.61 and 4 at 2.65 Å) and 4 Ni at 2.73 Å [cuboctahedron]", "Ni2": "8 Pt (4 at 2.63 and 4 at 2.64 Å) and 4 Ni (2 at 2.73 and 2 at 2.76 Å) [cuboctahedron]", "Ni3": "8 Pt (2 at 2.62, 4 at 2.66 and 2 at 2.69 Å), 2 Mo at 2.65 Å and 2 Ni at 2.76 Å [cuboctahedron]", "Pt1": "6 Ni (2 at 2.61, 2 at 2.62 and 2 at 2.64 Å), 2 Mo at 2.67 Å and 4 Pt at 2.73 Å [cuboctahedron]", "Pt2": "7 Ni at 2.63 to 2.69 Å, 1 Mo at 2.68 Å and 4 Pt (2 at 2.69 and 2 at 2.73 Å) [cuboctahedron]"}, "shortest_distances_of_other_pairs_Å": {"Mo–Mo": 3.82}, "lowest_mixture_of_other_formulas": [{"formula": "NiPt", "space_group": "P4/mmm", "share_of_atoms": 0.583, "formation_energy_eV_per_atom": -0.132, "structure_is_from": "the Materials Project"}, {"formula": "MoPt2", "space_group": "Immm", "share_of_atoms": 0.25, "formation_energy_eV_per_atom": -0.387, "structure_is_from": "the Materials Project"}, {"formula": "Ni3Pt", "space_group": "Pm-3m", "share_of_atoms": 0.167, "formation_energy_eV_per_atom": -0.09, "structure_is_from": "the Materials Project"}], "energy_above_that_mixture_meV_per_atom": 6}, "run_times": {"relaxation_and_ground_state": ["The learned potential PET-OMat, first guess at the structure, which DFT may not use (12 atoms): 10 s on 4 vCPUs (AMD EPYC).", "r²SCAN single point, 11 runs (12 atoms): from 22 s (189 k-points, light settings) to 83 s (189 k-points, spin-polarised, light settings) on 4 vCPUs (Intel Xeon), summing to 10 min.", "r²SCAN single point, 22 runs (spin-polarised): from 6 s (12 atoms, 288 k-points, light settings) to 2.0 min (24 atoms, 144 k-points, light settings) on 16 vCPUs, summing to 17 min.", "r²SCAN relaxation, 2 runs (12 atoms, 288 k-points, spin-polarised, 5 steps): 15 to 16 s each on 16 vCPUs (AMD EPYC).", "r²SCAN single point with band energies (12 atoms, 540 k-points, bands at 233 k-points, spin-polarised): 48 s on 16 vCPUs (Intel Xeon).", "r²SCAN single point with density of states (12 atoms, 135 k-points, 1,080-point k-mesh for the density of states, spin-polarised): 13 s on 16 vCPUs (AMD EPYC).", "r²SCAN+SOC single point with density of states (12 atoms, 135 k-points, 1,080-point k-mesh for the density of states): 2.7 min on 16 vCPUs (Intel Xeon).", "Together these used 6.2 vCPU-hours."]}}